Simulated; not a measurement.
{"formula": "MoTe2", "space_group": "R3m", "property": "point defect", "of": {"defect": "W on Mo's site"}, "method": {"name": "HSE06 supercell at one k-point, with the atoms held where r²SCAN+rVV10 left them after a search in PBEsol, and corrected for its size", "program": "VASP 6.6.1, with our DFT code for the band gap and the permittivities, and pydefect 0.10.1 for the correction", "known_error": "This sort of defect wasn't checked systematically, but donors' levels deeper than 0.1 eV were 0.3 eV from measured ones on average, and anion vacancies' 0.5 eV."}, "notes": ["Charges from +2 to 0 were calculated, in a supercell of 48 atoms whose images lie 10.8 Å apart. There, at one mean-value k-point, away from Γ, VASP relaxed seven defect structures with PBEsol, and then, with r²SCAN+rVV10, the best at each charge that the defect held. A relaxation stops, often at its first step in the second functional, once it is predicted to gain under 4 meV more in the first or 8 meV in the second, and that gain is counted. One that runs out of steps may have up to 50 meV left. The size correction (after Kumagai and Oba) uses a static permittivity of 9 to 20 by axis.", "Only the nearest neighbours are listed, so longer bonds may be left out.", "The remaining notes are on the crystal's structure and ground state.", "Without spin–orbit coupling, a narrow gap in r²SCAN+rVV10 of a compound of Sb, Te, Hg or Tl can be too wide as well as too narrow."], "caution": "Some of these results are doubtful; see the notes after them.", "values": {"host_band_gap_eV": 1.25, "stable_charges": [0], "further_charges_may_be_stable": true, "transition_levels": []}, "structure": {"cell": {"a": 3.546, "c": 21.336}, "sites": [["Mo", "3a", 0, 0, 0], ["Te", "3a", 0, 0, 0.2494], ["Te", "3a", 0, 0, 0.4174]], "relaxed_in": "r²SCAN+rVV10", "starting_structure": "a calculated one from the Alexandria database"}, "ground_state": {"method": "r²SCAN+rVV10", "program": "our DFT code", "energy_above_hull_meV_per_atom": 0, "magnetic_order": "none"}, "notes_on_the_results": {"notes": ["VASP then ran HSE06 on one of the defect's structures and on the perfect cell, with the atoms held. Those are the states that were stable in r²SCAN or might become so, and the hybrid hasn't tested any other charge. The valence-band top is the perfect cell's highest level, moved by r²SCAN's step from its k-point to the true top, and the gap of 1.2 eV is HSE06's by our DFT code. These values leave out spin–orbit coupling, which narrows the ground state's gap by 0.02 eV.", "The defect is neutral at every Fermi level, with no level found in the gap. No positive state was found to be stable in the gap. No negative state was found to be stable in the gap.", "Counting from the valence-band top, the study from r²SCAN+rVV10's energies, in the same gap, has no level in the gap.", "At a charge of 0, it has 6 Te at 2.72 Å, where Mo had 6 Te at 2.72 Å.", "Where W has a partly filled d or f shell, its levels are less sure, since its structures and spins are r²SCAN's, and a hybrid too can misplace such a shell. No run was made at a negative charge, since the search stops where PBEsol shows no level of the defect's own for more electrons, so such a state isn't ruled out."]}, "run_times": {"this_property": ["Our DFT code, r²SCAN single point, 2 runs (3 atoms): 6 s (196 k-points) and 7 s (578 k-points) on 4 vCPUs (AMD EPYC).", "Our DFT code, r²SCAN single point with band energies, 3 runs (3 atoms): from 7 s (196 k-points, bands at 95 k-points) to 7 s (256 k-points, bands at 4 k-points) on 4 vCPUs (AMD EPYC), summing to 21 s.", "Our DFT code, HSE06 single point with band energies (3 atoms, 256 k-points, bands at 4 k-points): 49 s on 16 vCPUs (AMD EPYC).", "Our DFT code, r²SCAN DFPT Γ-point phonons, permittivity and Born charges with their ground state (3 atoms, 338 k-points, further k-points of its own for the field's response): 42 s on 4 vCPUs (AMD EPYC).", "pydefect, finite-size charge corrections, 3 runs: 3 s each on 4 vCPUs (AMD EPYC), summing to 9 s.", "Its runs, timed or not, include those on the perfect crystal, and the semilocal search for the defect's structures."]}}